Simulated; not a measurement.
{"formula": "PdPt14Ge", "space_group": "Cmmm", "property": "orbital make-up of the electronic states", "method": {"name": "r²SCAN, with Löwdin's projections of the states", "program": "our DFT code", "known_error": "In our tests on 61 crystals, our DFT code and VASP agreed within 0.05 eV on a centre and 1 point on a share nine times in ten, but another choice of orbitals often changes a share by 10 to 60% of itself, and typically moves a centre by 0.1 eV, or by 0.3 for an early metal's d and 0.7 for a metal's p."}, "notes": ["Our DFT code projects the states on free atoms' orbitals, made orthogonal by Löwdin's method, and our own script averages over energy, so counts and shares are approximate.", "A shell's centre is the mean energy of the middle 80% of its filled states, over all its element's atoms, and its marks are the means around their 10% and 90% points. Its count includes its share of the bonds, so a formally empty shell has one too.", "Energies are from the Fermi level, and states are counted down to −12 eV, or −17 for Ge 4s and Ge 4p. A shell may have gaps between its marks, so its centre is a mean and needn't be a level. Weight in a distant band can pull a mark far out, and the centre too.", "Densities of states are of both spins, and are converged to about 5%, except beside narrow peaks and in dips. Those at the Fermi level are averaged over about 0.1 eV, so beside a steep edge they take in its tail.", "The rest of the states lies in shells that aren't named, such as most elements' outer s, or in no orbital, as between the atoms. Most metals' empty p shells aren't projected on, so their neighbours' counts and shares take in part of that weight.", "These states are calculated without spin–orbit coupling, which would split Pt 5d."], "structure": {"cell": {"a": 5.435, "b": 9.522, "c": 9.531}, "sites": [["Pd", "2a", 0, 0, 0], ["Pt", "2c", 0.5, 0, 0.5], ["Pt", "2d", 0, 0, 0.5], ["Pt", "4e", 0.25, 0.25, 0], ["Pt", "4f", 0.25, 0.25, 0.5], ["Pt", "8n", 0, 0.2476, 0.2499], ["Pt", "8o", 0.2535, 0, 0.2449], ["Ge", "2b", 0.5, 0, 0]], "relaxed_in": "r²SCAN", "starting_structure": "a calculated one from the Alexandria database"}, "values": {"filled_shells": {"Pd 4d": {"electrons_per_atom": 9.2, "centre_eV": -3.03, "lower_mark_eV": -5.5, "upper_mark_eV": -1.1}, "Pt 5d": {"electrons_per_atom": 8.9, "centre_eV": -3.35, "lower_mark_eV": -6.0, "upper_mark_eV": -0.9}, "Ge 4s": {"electrons_per_atom": 1.5, "centre_eV": -9.09, "lower_mark_eV": -11.0, "upper_mark_eV": -1.7}, "Ge 4p": {"electrons_per_atom": 2.6, "centre_eV": -4.94, "lower_mark_eV": -7.3, "upper_mark_eV": -1.4}}, "states_at_the_fermi_level_per_eV_per_atom": 1.01, "mean_states_per_eV_per_atom_in_ranges_from_the_fermi_level": {"−1.5 to 0 eV": 1.29, "−0.3 to 0 eV": 1.0, "0 to 0.3 eV": 0.98, "0 to 1.5 eV": 0.52}, "shares_at_the_fermi_level_percent": {"Pt 5d": 86, "Pd 4d": 6, "Ge 4p": 1, "Ge 4s": 1, "the rest": 7}, "states_at_the_fermi_level_per_eV_per_atom_of_its_element": {"Pd 4d": 0.91, "Pt 5d": 0.99, "Ge 4s": 0.11, "Ge 4p": 0.17}}, "ground_state": {"method": "r²SCAN", "program": "our DFT code", "energy_above_hull_meV_per_atom": 31, "magnetic_order": "none"}, "notes_on_the_results": {"notes": ["Within 1.5 eV of the Fermi level the density of states, per eV and atom and averaged over about 0.1 eV, is highest (2.62) at −1.45 eV. It stays above half of that from −2.28 to −1.07 eV, which reaches beyond those 1.5 eV. Within 1.5 eV of the Fermi level it is lowest (0.29) at +1.00 eV."]}, "run_times": {"this_property": ["Our DFT code, r²SCAN single point with density of states (16 atoms, 256 k-points, 1,372-point k-mesh for the density of states): 81 s on 16 vCPUs (Intel Xeon)."]}}